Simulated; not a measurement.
{"title": "The residual resistivity of Al (fcc) with S on sites of Al, 5.8 for each 100 of all its sites", "composition, at.%": {"Al": 94.2, "S": 5.8}, "the perfect crystal": "Al (fcc), Fm-3m (225)", "series": ["The residual resistivity of Al (fcc) with S on sites of Al", "The residual resistivity of Al (fcc) with defects, about 6 for each 100 of all the crystal's sites", "The residual resistivity of metals with S on sites of the host, about 6 for each 100 of all the crystal's sites"], "method": "The Kubo–Greenwood formula, summed by our own script on the levels and velocities of plane-wave PAW DFT in VASP 6.6.1, in r²SCAN, PBEsol and LDA, all on structures that PBEsol relaxed at 400 eV on 2×2×2 k-points. Each method has one self-consistent run on each cell, on 8 other inequivalent k-points, at 400 eV, with a Gaussian smearing of 0.1 eV and the PBE PAW datasets Al and S. The runs have no spin, and no moments were tried. A periodic cell conducts perfectly by itself, so each one's conductivity, as a mean over directions, was summed with an added scattering rate η of 0.1 to 0.5 eV (a Lorentzian's half width), and fitted to 1/(ρ + aη) + cη. The result is the cells' mean ρ, and the extrapolation is our own. The atoms are at rest, so it leaves out phonons, as well as grain boundaries, surfaces, spin–orbit coupling and localisation beyond the cell.", "structures found by": "Three supercells of different shapes each had 208 Al sites. In each, 12 random Al atoms were replaced by S. Each cell was shaken and relaxed on the learned potential PET-MAD, and PBEsol then relaxed its atoms and its cell. The disorder is frozen in, and wasn't annealed. We didn't calculate whether the crystal would hold so much, or would hold it in this form, so a real film may instead have other defects, clusters or a second phase.", "our tests": "We compared about 680 of our results with about 3 defects for each 100 sites, in PBEsol, with the dilute limit by another method and program, which they needn't match exactly. In hosts with ample carriers, about 530 defects with no spin gave a median of 0.99 times that limit, with four fifths between 0.78 and 1.22 times, and all between 0.3 and 2.5. Another 70 weak scatterers, whose limit is under 5 µΩ·cm, gave 0.8 to 2.3 times, and 34 that were run with spin 0.2 to 1.9. In semimetals and other hosts with few carriers, 46 gave 0.1 to 3.3 times. That leaves out the cases that we call unresolved and ten whose guests lay in another place, and no larger amount was compared. The functionals share these errors, so their spread is no bound on them.", "lab check": "This method narrowly passed its lab check on crystals. r²SCAN (or PBEsol, for three with moments) was off by a factor of 1.32 on average, where our limit for passing is 1.35, against the measured residual resistivities of 21 crystals with 2 to 26% of vacancies or solutes. It gave 0.6 to 1.3 times the measured value, but 3.5 times for one nitride whose perfect crystal is unstable. It put in the right order all ten pairs that differ only in amount, and whose measured values differ by over 20%. None had interstitials or exchanged atoms, and none was of NiAl, TiN, Ru, Mo, Rh or Ir.", "doubts": ["Some of these results are doubtful; see the notes after them."], "results": {"r²SCAN": {"the residual resistivity, in µΩ·cm": 24.6, "the same from each cell alone, µΩ·cm": [26.8, 23.6, 23.4], "the same from η of 0.2 to 0.6 eV, µΩ·cm": 25.1, "the same for the perfect crystal, which should give zero, µΩ·cm": 0.0, "states at the Fermi level, per eV and atom": 0.37, "the perfect crystal's states there": 0.41}, "PBEsol": {"the residual resistivity, in µΩ·cm": 22.2, "the same from each cell alone, µΩ·cm": [24.2, 21.4, 21.0], "the same from η of 0.2 to 0.6 eV, µΩ·cm": 22.6, "the same for the perfect crystal, which should give zero, µΩ·cm": 0.1, "states at the Fermi level, per eV and atom": 0.4, "the perfect crystal's states there": 0.43}, "LDA": {"the residual resistivity, in µΩ·cm": 21.7, "the same from each cell alone, µΩ·cm": [23.6, 21.0, 20.6], "the same from η of 0.2 to 0.6 eV, µΩ·cm": 22.1, "the same for the perfect crystal, which should give zero, µΩ·cm": 0.1, "states at the Fermi level, per eV and atom": 0.4, "the perfect crystal's states there": 0.42}}, "the methods' range, as % of their mean": 13, "the resistivity over the number of defects for each 100 of all the sites, µΩ·cm": {"r²SCAN": 4.3, "PBEsol": 3.8, "LDA": 3.8}, "each element's rough share of the states at the Fermi level within the atoms' spheres, in r²SCAN, %": {"Al": 91, "S": 9}, "the relaxed cells, in PBEsol": {"density, g/cm³": 2.74, "the perfect crystal's density, g/cm³": 2.76, "swelling over the perfect crystal with as many sites, % by volume (unsure by 0.5 points or more)": 2.0, "the largest principal strain of any cell against the perfect crystal, at equal volumes, % (unsure by up to 2 points)": 1.2, "rms move of the atoms from their sites, Å": 0.25, "shortest and typical distance from an atom of the first element to the nearest of the second, Å": {"S–S": [2.94, 3.28], "S–Al": [2.31, 2.36], "Al–Al": [2.66, 2.78]}}, "the first cell": {"vectors, Å": [[4.029, -10.077, 10.087], [4.055, -8.072, -12.125], [14.215, 6.081, -0.01]], "atoms, Å": [["Al", 18.26, -4.02, -10.11], ["Al", 18.28, -6.05, -8.11], ["Al", 18.3, -8.05, -6.09], ["Al", 12.02, -4.07, 7.86], ["Al", 18.37, -10.02, -4.13], ["Al", 20.33, -8.06, -4.07], ["Al", 16.18, -14.18, -1.99], ["Al", 20.34, -10.11, -2.05], ["Al", 12.19, -6.1, -10.14], ["Al", 14.23, -4.02, -10.16], ["Al", 16.24, -2.03, -10.16], ["Al", 10.06, -10.06, -8.07], ["Al", 12.23, -8.09, -8.12], ["Al", 14.31, -6.12, -8.11], ["Al", 16.25, -4.06, -8.11], ["Al", 10.0, -12.01, -5.93], ["Al", 11.87, -9.76, -6.01], ["Al", 14.24, -8.07, -6.04], ["Al", 16.26, -6.08, -6.08], ["Al", 18.26, -4.08, -6.09], ["Al", 10.1, -14.13, -4.05], ["Al", 12.11, -12.18, -3.93], ["Al", 14.28, -10.03, -3.92], ["Al", 16.28, -8.07, -4.02], ["Al", 18.27, -6.08, -4.06], ["Al", 10.1, -16.2, -2.04], ["Al", 12.12, -14.19, -2.01], ["Al", 14.26, -12.18, -2.07], ["Al", 16.26, -9.96, -1.97], ["Al", 18.32, -8.1, -2.06], ["Al", 16.37, -12.03, -0.14], ["Al", 18.36, -10.07, -0.01], ["Al", 20.32, -8.04, -0.01], ["Al", 6.08, -8.14, -10.11], ["Al", 8.1, -6.1, -10.09], ["Al", 10.08, -4.24, -10.17], ["Al", 6.05, -10.14, -8.08], ["Al", 8.08, -8.12, -8.14], ["Al", 10.18, -6.13, -8.12], ["Al", 12.39, -4.19, -8.08], ["Al", 14.27, -2.04, -8.13], ["Al", 16.3, -0.03, -8.06], ["Al", 6.07, -12.11, -6.02], ["Al", 8.02, -10.09, -6.05], ["Al", 12.25, -6.09, -6.1], ["Al", 14.24, -4.06, -6.06], ["Al", 16.25, -2.1, -6.14], ["Al", 8.02, -12.05, -3.98], ["Al", 10.12, -10.12, -3.92], ["Al", 12.26, -8.03, -3.96], ["Al", 14.23, -6.04, -4.05], ["Al", 16.21, -4.06, -4.04], ["Al", 8.08, -14.16, -2.04], ["Al", 10.09, -12.14, -1.96], ["Al", 12.14, -10.03, -2.05], ["Al", 14.19, -7.99, -1.97], ["Al", 16.23, -6.08, -2.01], ["Al", 18.23, -4.09, -2.06], ["Al", 8.08, -16.18, -0.03], ["Al", 10.12, -14.18, -0.04], ["Al", 14.48, -9.76, 0.07], ["Al", 18.33, -5.99, -0.06], ["Al", 16.26, -10.11, 2.09], ["Al", 18.38, -8.15, 2.14], ["Al", 4.07, -8.12, -8.09], ["Al", 6.07, -6.11, -8.17], ["Al", 6.13, -8.06, -6.08], ["Al", 8.16, -6.05, -6.23], ["Al", 10.23, -4.12, -6.07], ["Al", 12.21, -2.03, -6.04], ["Al", 14.24, -0.07, -6.03], ["Al", 8.07, -8.11, -4.05], ["Al", 10.22, -6.01, -3.97], ["Al", 12.2, -4.06, -4.06], ["Al", 14.21, -2.08, -4.02], ["Al", 6.05, -12.11, -2.07], ["Al", 8.06, -10.07, -2.03], ["Al", 10.14, -8.05, -2.01], ["Al", 12.16, -6.0, -2.0], ["Al", 14.17, -4.05, -2.0], ["Al", 16.21, -2.11, -1.95], ["Al", 8.08, -12.1, -0.04], ["Al", 10.07, -10.0, -0.04], ["Al", 12.15, -8.01, 0.01], ["Al", 14.16, -6.01, 0.04], ["Al", 16.2, -4.05, 0.02], ["Al", 8.12, -14.1, 1.95], ["Al", 10.02, -11.9, 1.9], ["Al", 12.12, -9.99, 2.0], ["Al", 14.13, -8.02, 2.1], ["Al", 16.17, -6.04, 2.08], ["Al", 18.22, -4.05, 1.98], ["Al", 14.21, -10.08, 3.97], ["Al", 16.25, -8.05, 4.03], ["Al", 18.27, -6.06, 4.0], ["Al", 4.17, -6.04, -6.12], ["Al", 6.13, -4.04, -6.12], ["Al", 8.25, -1.93, -6.11], ["Al", 3.58, -7.65, -4.03], ["Al", 6.15, -6.01, -4.07], ["Al", 8.2, -4.11, -4.19], ["Al", 10.2, -2.01, -4.11], ["Al", 12.16, 0.01, -4.07], ["Al", 14.11, 2.15, -4.03], ["Al", 6.13, -8.01, -2.01], ["Al", 8.14, -6.04, -2.07], ["Al", 10.12, -4.01, -1.99], ["Al", 12.1, -2.09, -2.02], ["Al", 14.02, -0.12, -2.09], ["Al", 6.07, -10.04, -0.07], ["Al", 8.1, -8.0, -0.01], ["Al", 10.15, -6.04, 0.01], ["Al", 12.15, -4.03, 0.05], ["Al", 14.14, -2.06, 0.06], ["Al", 6.05, -12.09, 1.96], ["Al", 8.02, -9.99, 1.98], ["Al", 10.11, -8.02, 2.03], ["Al", 12.16, -6.02, 2.04], ["Al", 14.17, -4.02, 2.08], ["Al", 16.22, -1.98, 1.96], ["Al", 8.13, -12.07, 3.93], ["Al", 10.15, -10.03, 4.0], ["Al", 12.15, -8.04, 4.05], ["Al", 14.18, -6.0, 4.08], ["Al", 16.24, -4.0, 4.03], ["Al", 14.22, -8.04, 6.04], ["Al", 16.22, -5.99, 6.05], ["Al", 18.26, -4.02, 6.04], ["Al", 2.17, -4.01, -6.05], ["Al", 4.18, -4.01, -4.02], ["Al", 6.09, -1.98, -4.24], ["Al", 8.2, 0.03, -4.06], ["Al", 4.12, -6.05, -1.97], ["Al", 6.09, -4.09, -1.99], ["Al", 10.16, -0.05, -2.02], ["Al", 12.2, 2.0, -2.01], ["Al", 14.26, 4.01, -2.03], ["Al", 4.05, -8.13, -0.03], ["Al", 6.06, -6.04, 0.02], ["Al", 8.12, -4.05, 0.06], ["Al", 10.12, -2.03, 0.01], ["Al", 12.19, -0.02, 0.01], ["Al", 14.2, 2.04, 0.01], ["Al", 6.04, -8.05, 1.98], ["Al", 8.11, -6.03, 2.01], ["Al", 10.12, -4.02, 2.11], ["Al", 12.15, -2.03, 2.05], ["Al", 14.25, 0.01, 2.0], ["Al", 6.07, -10.07, 4.0], ["Al", 8.08, -8.05, 4.04], ["Al", 10.15, -6.03, 4.05], ["Al", 12.13, -4.01, 4.11], ["Al", 14.26, -2.0, 4.03], ["Al", 16.24, 0.03, 4.05], ["Al", 6.1, -12.03, 5.97], ["Al", 8.14, -10.09, 6.0], ["Al", 10.14, -8.06, 6.04], ["Al", 12.15, -6.06, 6.05], ["Al", 14.21, -4.01, 6.03], ["Al", 16.27, -2.0, 6.04], ["Al", 12.2, -8.1, 8.06], ["Al", 14.21, -6.04, 8.06], ["Al", 16.28, -4.03, 8.06], ["Al", 2.17, -3.86, -2.15], ["Al", 4.16, -1.99, -2.04], ["Al", 6.15, -0.02, -2.04], ["Al", 4.11, -4.0, 0.04], ["Al", 6.11, -2.02, 0.0], ["Al", 8.15, -0.06, -0.02], ["Al", 10.17, 2.03, -0.02], ["Al", 12.18, 4.04, -0.03], ["Al", 3.98, -6.07, 1.96], ["Al", 6.07, -4.01, 2.05], ["Al", 8.11, -2.06, 2.07], ["Al", 10.16, -0.02, 2.01], ["Al", 12.19, 2.0, 1.99], ["Al", 4.01, -8.12, 4.02], ["Al", 5.95, -6.14, 3.98], ["Al", 10.17, -2.01, 4.09], ["Al", 12.24, 0.0, 4.0], ["Al", 6.1, -8.07, 6.05], ["Al", 8.13, -6.17, 6.19], ["Al", 12.25, -1.96, 6.05], ["Al", 6.1, -10.12, 8.06], ["Al", 8.1, -8.15, 8.11], ["Al", 10.17, -6.12, 8.09], ["Al", 2.05, -2.06, 0.0], ["Al", 4.05, -0.04, 0.02], ["Al", 6.11, 1.92, -0.05], ["Al", 2.01, -4.08, 2.01], ["Al", 4.04, -2.04, 2.01], ["Al", 6.11, -0.04, 2.01], ["Al", 4.03, -4.05, 4.04], ["Al", 4.07, -6.05, 6.05], ["Al", 4.08, -8.09, 8.04], ["Al", 14.23, 6.02, -0.03], ["S", 17.74, -11.79, -2.62], ["S", 9.92, -7.73, -5.63], ["S", 12.84, -11.38, -0.29], ["S", 16.73, -7.72, 0.41], ["S", 10.74, -2.65, -8.56], ["S", 7.66, -3.42, -7.87], ["S", 5.29, -9.26, -4.01], ["S", 15.82, 0.54, -4.21], ["S", 15.97, 0.32, -0.85], ["S", 7.71, -2.38, -2.51], ["S", 7.57, -4.54, 4.56], ["S", 13.55, -11.39, -5.71]]}, "notes_on_the_results": {"doubts": ["In the relaxation up to 15 of a cell's atoms on sites moved by over 0.6 Å, so many of its defects may have changed their form, and the name says only how they began."]}, "run_times": ["relaxations with the learned potential PET-MAD, and not DFT, 4 runs (208 atoms): 49 to 141 s each on 4 vCPUs (AMD EPYC, Intel Xeon).", "PBEsol relaxation, in VASP, 7 runs (208 atoms): 243 to 1,939 s each on 32 vCPUs (AMD EPYC, Intel Xeon).", "r²SCAN single point with optical matrix elements, in VASP, 6 runs (208 atoms): 614 to 2,928 s each on 32 vCPUs (AMD EPYC, Intel Xeon).", "PBEsol single point with optical matrix elements, in VASP, 6 runs (208 atoms): 307 to 904 s each on 32 vCPUs (AMD EPYC, Intel Xeon).", "LDA single point with optical matrix elements, in VASP, 6 runs (208 atoms): 200 to 1,200 s each on 32 vCPUs (AMD EPYC, Intel Xeon)."]}